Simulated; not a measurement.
{"formula": "C20H8Cl2N4O4", "space_group": "P2_1/c", "property": "Bader charges", "method": {"name": "r²SCAN+rVV10, with Bader's analysis of the density", "program": "our DFT code", "known_error": "In our tests on over 100 crystals, our DFT code's and VASP's mean charges of an element differed by 0.01 e in the median, and by about 0.3 e at most, in perchlorates, where our DFT code's match a calculation with all the electrons."}, "notes": ["Sites are numbered by element in the order of the structure's list, and are given only where an element's atoms differ by 0.05 e or more.", "A Bader charge is not an oxidation state: in a salt it's usually smaller, and in an alloy it also counts how the atoms share the space.", "Our own script averages the atoms' charges, and gives any maximum of the density on a bond between two like atoms of a non-metal or metalloid to those atoms.", "The remaining notes are on the crystal's structure and ground state.", "In a crystal of molecules, the gap in r²SCAN+rVV10 was typically 35 to 45% narrower than by G₀W₀ in our tests."], "values": {"mean_charges_e": {"C": 0.46, "H": 0.13, "O": -1.19, "N": -1.28, "Cl": -0.23}, "charges_of_unlike_sites_e": {"C1": 0.37, "C2": 0.05, "C3": 0.0, "C4": 1.46, "C5": 0.7, "C6": 1.48, "C7": 0.56, "C8": -0.01, "C9": -0.01, "C10": 0.05}, "mean_basin_volumes_Å3": {"C": 8.9, "H": 5.4, "O": 17.6, "N": 13.6, "Cl": 27.8}}, "structure": {"cell": {"a": 7.938, "b": 7.52, "c": 13.46, "beta": 93.8}, "sites": [["C", "4e", 0.0268, 0.2235, 0.1413], ["C", "4e", 0.0738, 0.0984, 0.6317], ["C", "4e", 0.1377, 0.1087, 0.1947], ["C", "4e", 0.1617, 0.0221, 0.9249], ["C", "4e", 0.2285, 0.0496, 0.6779], ["C", "4e", 0.2729, 0.7352, 0.9268], ["C", "4e", 0.2903, 0.1747, 0.2344], ["C", "4e", 0.3391, 0.0305, 0.9648], ["C", "4e", 0.4057, 0.6408, 0.4663], ["C", "4e", 0.4304, 0.1784, 0.9981], ["H", "4e", -0.0061, 0.0011, 0.5931], ["H", "4e", 0.1071, 0.5292, 0.7048], ["H", "4e", 0.3795, 0.087, 0.2744], ["H", "4e", 0.3789, 0.188, 0.4948], ["O", "4e", 0.0616, 0.1427, 0.9165], ["O", "4e", 0.2822, 0.576, 0.9177], ["N", "4e", 0.1285, 0.6593, 0.4007], ["N", "4e", 0.3371, 0.1552, 0.7272], ["Cl", "4e", 0.289, 0.6731, 0.1731]], "relaxed_in": "r²SCAN+rVV10", "starting_structure": "a measured one from the Crystallography Open Database"}, "ground_state": {"method": "r²SCAN+rVV10", "program": "our DFT code", "energy_above_hull_meV_per_atom": 281, "magnetic_order": "none"}, "notes_on_the_results": {"notes": ["The remaining notes are on the crystal's structure and ground state.", "Its volume ends 6% smaller and its cell's c ends 6% shorter than in the measured structure from which it began. The calculation leaves out thermal and zero-point expansion."]}, "run_times": {"this_property": ["Our DFT code, r²SCAN+rVV10 single point with Bader charges (76 atoms, 60 k-points): 38 s on 16 vCPUs (AMD EPYC)."]}}